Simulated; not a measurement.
{"formula": "Ba3CaFe2O9", "space_group": "P6_3/mmc", "property": "magnetic ground state among collinear orders", "method": {"name": "r²SCAN+U (U = 2.5 eV on Fe)", "program": "dft", "known_error": "On oxides and halides with a U in our tests, it told rightly whether a magnet has a net moment or is an antiferromagnet in 158 of 184, missed measured ordered moments by 0.3 μB on average, and gave an order to 10 of 11 that really have none. Its competing phases and elements may have used one too. Put on one zero, their energies agreed within 0.13 meV per atom in nine of ten, but about one magnetic run in fifty ended in another state."}, "notes": ["The moments are spins alone, and a site's is that within a sphere whose radius is about 0.4 of its atom's shortest bond.", "A label such as O2 counts that element's sites, in the structure's order.", "In our tests on oxides, the gap in r²SCAN with a U missed measured ones by 0.5 eV on average, and was about as often too wide as too narrow."], "caution": "Some of these results are doubtful; see the notes after them.", "structure": {"cell": {"a": 5.798, "c": 14.208}, "sites": [["Ba", "2b", 0, 0, 0.25], ["Ba", "4f", "1/3", "2/3", 0.092], ["Ca", "2a", 0, 0, 0], ["Fe", "4f", "1/3", "2/3", 0.6584], ["O", "6h", 0.5237, 0.0474, 0.25], ["O", "12k", 0.1821, 0.3642, 0.5918]], "relaxed_in": "r²SCAN+U (U = 2.5 eV on Fe)", "starting_structure": "a guess, made by putting other elements into another crystal's structure, and relaxing or resizing it with learned potentials"}, "values": {"magnetic_order": "antiferromagnetic", "kind_of_order_is_decided_in_this_method": true, "net_moment_μB_per_formula_unit": 0.0, "site_moments_μB": {"Fe": [2.55, -2.55], "O2": [0.06, -0.06]}, "list_of_orders": [{"order": "the ground state's order (spins opposed in all of the Fe–Fe pairs at 2.60 Å and all at 5.61 Å)", "energy_meV_per_magnetic_atom": -16.1}, {"order": "spins opposed in all of the Fe–Fe pairs at 2.60 Å and 2/3 at 5.61 Å", "energy_meV_per_magnetic_atom": -14.7}, {"order": "spins opposed in all of the Fe–Fe pairs at 2.60 Å and 1/3 at 5.61 Å", "energy_meV_per_magnetic_atom": -12.0}, {"order": "spins opposed in none of the Fe–Fe pairs at 2.60 Å and 2/3 at 5.61 Å", "energy_meV_per_magnetic_atom": -8.8}, {"order": "parallel spins", "energy_meV_per_magnetic_atom": 0}]}, "ground_state": {"method": "r²SCAN+U", "program": "dft", "energy_above_hull_meV_per_atom": 0}, "notes_on_the_results": {"notes": ["By their coarse meshes of k-points, the list's energies can be several meV off.", "Spins are opposed in all of the Fe–Fe pairs at 2.60 Å. The spins form alternating (001) layers, 2.6 to 4.5 Å apart.", "This is the lowest state found from 15 collinear starts. The list's distances and energies, per Fe, are from rougher runs with fewer k-points, on the structure relaxed from parallel spins. With the two compared states relaxed and with the full k-points, this state lies 16.6 meV per Fe below parallel spins. The list leaves out further states, from −8.6 up."]}}